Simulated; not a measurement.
{"formula": "CaMgIn2", "space_group": "Fm-3m", "property": "band gap", "method": {"name": "HSE06, without phonons or spin–orbit coupling", "program": "dft", "known_error": "In our tests HSE06 closed several narrow gaps, of up to 0.3 eV, and an optical one of 0.75 eV. A zero can also be false where the real crystal has a lower symmetry."}, "caution": "Some of these results are doubtful; see the notes after them.", "values": {"band_gap_eV": 0.0, "band_gap_with_spin_orbit_eV": null}, "structure": {"cell": {"a": 7.384}, "sites": [["Ca", "4a", 0, 0, 0], ["Mg", "4b", 0.5, 0.5, 0.5], ["In", "8c", 0.25, 0.25, 0.25]], "relaxed_in": "r²SCAN", "starting_structure": "a calculated one from the Alexandria database"}, "ground_state": {"method": "r²SCAN", "program": "dft", "energy_above_hull_meV_per_atom": 70, "band_gap_eV": 0.0, "magnetic_order": "none"}, "notes_on_the_results": {"notes": ["The valence and conduction bands overlap, by at least 0.40 eV.", "With spin–orbit coupling a gap may open where bands touch or cross.", "HSE06 with spin–orbit coupling wasn't run, since so plain a metal would have no gap with it either."]}, "run_times": {"this_property": ["HSE06 single point with band energies (4 atoms, 5×5×5 k-mesh, bands at 11 k-points): 13 s on 16 vCPUs (AMD EPYC)."]}}